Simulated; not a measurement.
{"material": "amorphous SiO₂/largely crystalline HfO₂ with an oxide layer of 75% Ca and 25% Ti", "family": "dipole layers between amorphous silica and largely crystalline hafnia", "design": {"dopant": "Ti", "codopant": "Ca", "share": 75}, "added_cations_1e14_per_cm2": {"Ca": 5.44, "Ti": 1.81}, "method": "Learned potentials made this structure. NEP89 quenched the two films, and PET-MAD relaxed them, and then, with every mass set to 25 u, melted the middle of the stack at 5000 K, held it at 3200 K for 4.5 ps, cooled it to 1400 K in 9 ps and then to 100 K, and relaxed it. r²SCAN at 500 eV (PAW, Γ point, dipole correction) then relaxed it for up to 12 steps, towards 0.12 eV/Å. Atoms tagged 0 stayed where the potentials put them, and those tagged 2 moved as one body. The undoped stacks' and crystalline oxides' values were calculated beforehand in the DFT code, with the same PAW files. A threshold shift is the vacuum step of a blank, which is the same stack with a layer of HfO₂, less this stack's.", "check_against_measurements": "This method missed its check: for six elements, differences between mean shifts were 0.32 V off, where 0.25 was allowed and predicting no change gives 0.44. That supports a large change's direction, and not its size. The other quantities are unchecked. No measured shift was compared for Ca. Measured with Ti alone, in other stacks: about +0.25 V for 1 nm of its oxide (Maeng et al., Applied Physics Letters 96, 082905, 2010).", "limits": "There is no silicon channel, gate metal or fixed charge, and the layer was put at the interface by hand. The potentials have no explicit long-range electrostatics. PET-MAD's energies favour large dipoles more than r²SCAN's do, so it probably exaggerates differences between layers. The slab's free faces can set its gap. The melt's height is fixed by an assumed volume for each oxide, which the added thickness mostly repeats.", "note": "This is one small glass. Its step scatters from glass to glass by 0.6 to 1.2 V, depending on the layer, so only the mean of many is a prediction. A state's shares are as the DFT code divides it among the atoms, and another division would give other shares.", "zero_of_the_shifts": "The blank only adds HfO₂ to HfO₂, which should shift nothing, yet its vacuum step lies 0.26 ± 0.05 V from that of the stack with no layer, for an unknown cause. So the zero of these shifts is unsure by about that much, and those from the blank were mostly more negative than the measured ones.", "threshold_shift_of_all_cells_V": {"mean": -0.563, "standard_error": 0.072, "cells": 128, "mean_from_the_stack_with_no_layer": -0.298}, "r2SCAN": {"vacuum_step_hafnia_less_silica_eV": -2.536, "slab_gap_eV": 1.993, "highest_filled_state_shares": {"O": 0.94, "Si": 0.03, "Hf": 0.0, "Ca": 0.03, "Ti": 0.0}, "lowest_empty_state_shares": {"O": 0.21, "Si": 0.01, "Hf": 0.02, "Ca": 0.0, "Ti": 0.76}, "threshold_shift_V": 0.928, "largest_force_left_eV_per_angstrom": 0.272, "dopants": {"Ca": {"effective_coordination_number": 5.1, "oxygen_bond_angstrom": 2.351, "share_of_its_oxygens_on_Si": 0.57, "share_of_its_oxygens_on_Hf": 0.61}, "Ti": {"effective_coordination_number": 4.07, "oxygen_bond_angstrom": 1.824, "share_of_its_oxygens_on_Si": 0.71, "share_of_its_oxygens_on_Hf": 0.14}}, "Si_O_Si_bridges": 37, "oxygens_on_one_Si": 22, "O_O_bonds": 0}, "structure_from_the_learned_potentials": {"cell_angstrom": [10.5, 10.5, 29.0], "elements": "O O O Si O Si O Si O O O Si Si O Si O Si O O Si O O O Si Si O O O Si Si O Si O Si O Si O Si O Si O O Si O Si O O O O Si O O O O O O O O O O Si O Si O Si O O O O O Si O Hf Hf O Hf O O O O O O Hf O Hf Hf O Hf O Hf O O O O O Hf Hf Hf O O Hf O Hf O O O O Hf Hf O O O Hf O O O Hf O O Hf O O O Hf O O O O O O Hf O Hf O O O Hf O O Hf O O Hf O O Ca Ca Ca Ca O O O O Ti O O Ti O Ca O O Ca", "tags": "111010011010001111101001000000111001010101100100101101010011110010001110222112122122121111221112111212121121212122121122212221212111212212121221111111111111111111", "positions_angstrom": [[2.716, 5.602, 10.145], [4.629, 0.293, 10.078], [5.5, 2.056, 13.123], [3.048, 6.274, 8.693], [5.768, 5.939, 10.181], [3.704, 4.766, 6.228], [3.866, 1.414, 7.738], [3.289, 0.657, 10.901], [1.259, 4.506, 12.218], [5.513, 8.206, 5.613], [7.084, 5.145, 12.385], [8.765, 9.824, 6.546], [5.03, 0.634, 8.555], [2.208, 0.648, 5.79], [2.298, 8.59, 11.738], [6.472, 8.704, 13.428], [5.697, 7.329, 9.269], [7.591, 6.598, 14.459], [8.536, 1.56, 10.056], [8.962, 6.721, 6.737], [4.908, 6.556, 14.388], [8.94, 5.704, 8.017], [10.147, 10.12, 5.702], [0.332, 6.143, 16.476], [7.987, 1.631, 8.533], [7.657, 6.452, 5.767], [0.04, 3.918, 9.174], [5.44, 9.821, 7.664], [5.764, 9.775, 6.057], [8.961, 4.293, 8.814], [3.137, 9.974, 12.001], [6.19, 7.525, 14.439], [2.003, 0.726, 9.891], [3.611, 1.467, 6.138], [2.461, 5.691, 5.625], [7.931, 5.174, 13.75], [8.666, 0.412, 7.736], [2.749, 10.07, 16.172], [1.766, 6.825, 7.872], [1.188, 9.854, 9.42], [6.324, 6.992, 7.811], [8.039, 4.502, 10.124], [4.719, 2.997, 12.052], [6.371, 1.542, 8.606], [6.106, 6.777, 6.205], [8.884, 9.656, 12.641], [8.414, 3.063, 7.884], [5.112, 5.533, 5.802], [1.976, 8.614, 10.12], [1.471, 6.856, 6.263], [6.372, 8.5, 10.06], [10.369, 10.043, 10.389], [4.819, 0.511, 5.462], [10.215, 7.513, 15.942], [8.879, 8.308, 7.142], [5.753, 3.422, 10.895], [3.632, 4.993, 7.849], [3.628, 3.132, 5.816], [2.996, 7.27, 12.276], [3.437, 2.122, 11.527], [10.306, 9.912, 12.035], [6.299, 8.181, 15.939], [1.202, 9.896, 6.208], [1.726, 8.403, 5.728], [6.658, 4.789, 10.853], [1.096, 9.805, 7.812], [4.09, 7.516, 8.892], [7.354, 10.024, 5.729], [3.94, 0.588, 16.638], [3.195, 8.708, 15.461], [0.686, 1.173, 14.313], [10.402, 6.494, 5.995], [3.866, 9.569, 23.104], [9.122, 9.564, 23.117], [5.012, 0.816, 23.538], [2.718, 9.76, 19.456], [3.595, 3.806, 18.372], [0.086, 2.564, 21.72], [10.101, 6.036, 18.019], [5.338, 6.068, 21.72], [5.008, 4.319, 23.534], [1.577, 8.026, 19.641], [3.862, 6.066, 23.104], [7.868, 2.564, 21.534], [5.4, 0.572, 18.182], [1.203, 0.816, 22.002], [6.631, 4.368, 19.865], [5.93, 7.8, 17.852], [1.31, 4.223, 19.79], [0.248, 8.223, 18.009], [0.089, 9.566, 21.721], [7.864, 6.068, 21.533], [1.415, 0.743, 19.921], [8.884, 2.888, 17.439], [4.412, 6.492, 17.36], [1.198, 7.815, 21.998], [6.272, 2.439, 14.899], [2.497, 2.539, 19.399], [6.779, 7.809, 19.835], [2.572, 0.821, 23.477], [8.802, 0.958, 16.881], [10.265, 7.81, 23.532], [8.24, 6.091, 19.461], [5.008, 7.816, 23.535], [1.778, 6.639, 17.098], [6.613, 0.762, 19.958], [7.826, 0.816, 23.495], [3.392, 6.784, 15.607], [3.863, 2.566, 23.106], [3.904, 1.014, 19.41], [2.611, 6.063, 21.515], [9.127, 4.212, 19.612], [1.2, 4.314, 21.999], [2.617, 9.577, 21.517], [6.397, 2.282, 17.895], [5.343, 9.569, 21.725], [7.738, 2.641, 19.413], [7.166, 6.173, 17.831], [2.569, 4.317, 23.473], [9.12, 2.562, 23.116], [0.083, 6.063, 21.716], [9.336, 7.957, 19.479], [7.823, 7.817, 23.49], [6.454, 4.317, 22.016], [10.265, 4.313, 23.534], [6.91, 9.719, 17.919], [2.616, 2.564, 21.516], [7.222, 0.862, 15.71], [2.569, 7.818, 23.467], [1.273, 2.435, 17.764], [8.165, 9.658, 19.475], [9.91, 0.781, 15.207], [9.118, 6.062, 23.115], [1.106, 2.741, 14.369], [7.822, 4.315, 23.49], [7.872, 9.574, 21.534], [10.462, 3.895, 18.128], [10.27, 0.813, 23.537], [8.966, 0.967, 19.063], [6.458, 0.817, 22.019], [1.819, 9.656, 17.489], [5.342, 2.566, 21.726], [6.453, 7.817, 22.016], [9.447, 9.602, 17.456], [4.861, 3.401, 15.743], [6.885, 9.9, 11.536], [8.582, 8.874, 14.742], [2.832, 2.727, 16.113], [5.603, 4.433, 17.651], [0.444, 0.817, 12.72], [0.266, 4.594, 16.088], [4.438, 9.072, 18.603], [2.037, 5.678, 14.543], [0.72, 4.533, 13.947], [7.541, 3.884, 14.648], [4.053, 4.363, 12.609], [2.79, 5.467, 11.897], [1.969, 0.479, 15.054], [2.823, 5.926, 19.143], [9.548, 5.125, 13.606], [0.859, 8.75, 12.488], [0.06, 2.379, 10.586]]}, "structure_after_r2SCAN": {"cell_angstrom": [10.5, 10.5, 29.0], "elements": "O O O Si O Si O Si O O O Si Si O Si O Si O O Si O O O Si Si O O O Si Si O Si O Si O Si O Si O Si O O Si O Si O O O O Si O O O O O O O O O O Si O Si O Si O O O O O Si O Hf Hf O Hf O O O O O O Hf O Hf Hf O Hf O Hf O O O O O Hf Hf Hf O O Hf O Hf O O O O Hf Hf O O O Hf O O O Hf O O Hf O O O Hf O O O O O O Hf O Hf O O O Hf O O Hf O O Hf O O Ca Ca Ca Ca O O O O Ti O O Ti O Ca O O Ca", "tags": "111010011010001111101001000000111001010101100100101101010011110010001110222112122122121111221112111212121121212122121122212221212111212212121221111111111111111111", "positions_angstrom": [[2.642, 5.641, 10.141], [4.625, 0.274, 10.081], [5.44, 2.372, 13.418], [3.048, 6.274, 8.693], [5.666, 5.819, 10.031], [3.704, 4.766, 6.228], [3.866, 1.414, 7.738], [3.292, 0.595, 10.949], [0.954, 4.618, 12.143], [5.513, 8.206, 5.613], [6.866, 5.308, 12.287], [8.765, 9.824, 6.546], [5.03, 0.634, 8.555], [2.208, 0.648, 5.79], [2.065, 8.62, 11.777], [6.036, 9.247, 13.284], [5.685, 7.278, 9.261], [7.143, 7.079, 14.215], [8.487, 1.548, 10.066], [8.962, 6.721, 6.737], [4.494, 7.052, 14.258], [8.94, 5.704, 8.017], [10.147, 10.12, 5.702], [-0.374, 6.736, 16.25], [7.987, 1.631, 8.533], [7.657, 6.452, 5.767], [0.04, 3.918, 9.174], [5.44, 9.821, 7.664], [5.764, 9.775, 6.057], [8.961, 4.293, 8.814], [3.069, 9.888, 12.002], [5.786, 8.02, 14.253], [2.013, 0.682, 9.925], [3.611, 1.467, 6.138], [2.461, 5.691, 5.625], [7.624, 5.648, 13.65], [8.666, 0.412, 7.736], [2.332, 10.498, 15.921], [1.766, 6.825, 7.872], [1.14, 9.848, 9.417], [6.324, 6.992, 7.811], [7.989, 4.465, 10.115], [4.655, 3.043, 12.181], [6.371, 1.542, 8.606], [6.106, 6.777, 6.205], [8.659, 9.874, 12.548], [8.414, 3.063, 7.884], [5.112, 5.533, 5.802], [1.818, 8.565, 10.154], [1.471, 6.856, 6.263], [6.385, 8.392, 10.102], [10.285, 10.109, 10.311], [4.819, 0.511, 5.462], [9.509, 8.138, 15.806], [8.879, 8.308, 7.142], [5.695, 3.382, 10.993], [3.632, 4.993, 7.849], [3.628, 3.132, 5.816], [2.555, 7.249, 12.426], [3.487, 2.005, 11.674], [10.091, 10.06, 11.952], [5.87, 8.67, 15.766], [1.202, 9.896, 6.208], [1.726, 8.403, 5.728], [6.576, 4.756, 10.798], [1.096, 9.805, 7.812], [4.09, 7.516, 8.892], [7.354, 10.024, 5.729], [3.544, 0.97, 16.41], [2.668, 9.086, 15.258], [0.324, 1.442, 14.125], [10.402, 6.494, 5.995], [3.175, 10.104, 22.852], [8.432, 10.099, 22.864], [4.322, 1.351, 23.286], [2.117, 10.279, 19.215], [2.746, 4.243, 17.953], [-0.605, 3.099, 21.468], [9.47, 6.638, 17.838], [4.647, 6.603, 21.467], [4.318, 4.854, 23.281], [0.966, 8.538, 19.406], [3.171, 6.601, 22.852], [7.178, 3.1, 21.281], [4.806, 1.062, 18.009], [0.513, 1.351, 21.75], [5.878, 4.821, 19.643], [5.318, 8.299, 17.626], [0.63, 4.729, 19.528], [-0.339, 8.768, 17.815], [-0.602, 10.101, 21.469], [7.173, 6.603, 21.28], [0.721, 1.24, 19.648], [8.178, 3.509, 17.302], [3.77, 6.988, 17.154], [0.507, 8.35, 21.746], [6.098, 3.024, 15.167], [1.712, 3.001, 19.104], [6.128, 8.305, 19.615], [1.881, 1.356, 23.225], [8.956, 1.65, 16.846], [9.575, 8.346, 23.279], [7.615, 6.722, 19.252], [4.317, 8.352, 23.283], [1.122, 7.18, 16.78], [5.995, 1.338, 19.712], [7.136, 1.352, 23.243], [2.884, 7.136, 15.335], [3.172, 3.101, 22.854], [3.207, 1.57, 19.134], [1.92, 6.598, 21.263], [8.437, 4.823, 19.428], [0.509, 4.849, 21.747], [1.926, 10.112, 21.264], [5.713, 2.796, 17.572], [4.653, 10.104, 21.472], [7.068, 3.207, 19.136], [6.523, 6.658, 17.644], [1.878, 4.852, 23.22], [8.429, 3.097, 22.864], [-0.608, 6.598, 21.464], [8.71, 8.511, 19.299], [7.132, 8.352, 23.237], [5.763, 4.852, 21.763], [9.574, 4.848, 23.282], [6.26, 10.182, 17.747], [1.925, 3.099, 21.263], [7.303, 1.478, 15.78], [1.878, 8.353, 23.215], [0.334, 2.847, 17.457], [7.579, 10.264, 19.211], [9.724, 0.817, 15.096], [8.427, 6.597, 22.863], [0.364, 3.056, 14.293], [7.131, 4.85, 23.237], [7.181, 10.109, 21.282], [9.747, 4.54, 17.923], [9.579, 1.348, 23.284], [8.406, 1.599, 18.952], [5.767, 1.352, 21.767], [1.293, 10.208, 17.216], [4.652, 3.102, 21.473], [5.762, 8.352, 21.764], [8.913, 10.229, 17.487], [4.475, 4.01, 15.576], [6.806, 10.079, 11.288], [7.944, 9.744, 14.727], [2.432, 3.317, 15.755], [4.867, 4.964, 17.534], [0.19, 1.037, 12.55], [-0.464, 5.188, 15.882], [3.817, 9.559, 18.454], [1.78, 5.588, 14.561], [0.261, 4.841, 13.796], [7.338, 4.44, 14.694], [3.822, 4.376, 12.576], [2.556, 5.47, 11.877], [1.756, 1.007, 14.763], [2.124, 6.463, 18.864], [9.243, 5.752, 13.419], [0.653, 8.961, 12.508], [0.054, 2.342, 10.506]]}, "run_times": ["melt and quench of 2 cells with the learned potential PET-MAD, 64 runs (162 atoms): 3,599 to 6,695 s each on 4 vCPUs (AMD EPYC, Intel Xeon).", "r²SCAN relaxation, 128 runs (162 atoms): 122 to 796 s each on 16 vCPUs (AMD EPYC, Intel Xeon).", "HSE06 single point, 4 runs (162 atoms): 448 to 781 s each on 16 vCPUs (AMD EPYC, Intel Xeon)."]}